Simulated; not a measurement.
{"fragment": "CH2CNHCH", "formula": "C3H4N", "face": "Rh(111)", "about": "Part of a network of reactions for the thermal atomic layer deposition of Rh on itself. The slab was cut from the crystal at rev-vdW-DF2's lattice (a = 3.811 Å), and is 6.6 Å thick, with its lowest 50% of atoms held. In rev-vdW-DF2's tests of this slab with Cl, CO and an adatom, a finer k-mesh than the energies' moved an energy of adsorption by up to 0.01 eV (0.6%), a wider cell (where the site was the same) by 0.04 eV (2.1%), and more held layers by 0.06 eV (3.0%), where the percentages are of those energies' mean size. The clean slab has no moment in rev-vdW-DF2, but r²SCAN+rVV10 has a magnetic state that is 3 meV an atom lower, which isn't used.", "method": "Plane-wave PAW DFT. rev-vdW-DF2 made the structures and vibrations, from starts that learned potentials proposed, and r²SCAN+rVV10, optB88-vdW and RPBE are single points on those structures. optB88-vdW is close kin to rev-vdW-DF2, so their agreement shows little, and RPBE has no dispersion, so it binds large fragments too weakly. A star marks what is adsorbed. Each fragment is alone in its cell on a clean face, where a film that grows is crowded and rough. Energies are electronic, with no zero-point energy unless they say so. The slab is Rh64, with its lowest 32 atoms held, in a cell of 1.01 nm² by 22.5 Å, with a dipole correction. Its k-mesh is 2×2 shifted for structures and 3×3 shifted for energies, which are extrapolated from a Gaussian smearing of 0.2 eV. Each energy had a search for lower electronic states. rev-vdW-DF2's also tested for a magnet, and the other methods have spin only where it found one. Free molecules and solids were relaxed in rev-vdW-DF2 too, in cells and meshes of their own, and each method has one cutoff for them and the slab. Atoms count as bonded within 1.22 times the sum of their covalent radii plus 0.1 Å, and hollows of different stacking aren't told apart. Wavenumbers are with the slab held still, so by the reduced mass the stretch of a bond to one of its atoms is too low, by up to about half where that atom is much the lighter.", "search": "The learned potential PET-MAD relaxed 112 starts, which were made by docking it at random sites. It then tried 64 changes to the lowest. Another learned potential relaxed 144 more starts. DFT relaxed 5 of the proposed structures.", "known_errors": ["Against 9 binding energies of H, O and small molecules on Ru, Rh and Ir, derived from measurements, the mean absolute error was 0.33 eV (29% of the mean size) in rev-vdW-DF2, 0.49 (43%) in r²SCAN+rVV10, 0.33 (29%) in optB88-vdW and 0.29 (25%) in RPBE. In rev-vdW-DF2, all of them were too strong. RPBE's error is mostly that of NH₃ and two alkanes, which it binds too weakly or not at all. In rev-vdW-DF2, 7 differences between them of over 0.2 eV (0.61 on average) were 25% off, and 100% had the right sign. So rev-vdW-DF2 missed our pass mark (0.2 eV and 25%, with differences under 50% off and 85% right in sign). Trends between faces are barely tested. No measured case had a halogen, a precursor or a large ligand, or was on Mo or a compound.", "A random 75 early fragments were searched again, about three times as hard and from another seed. In rev-vdW-DF2 that found a state over 0.1 eV lower (3% of a mean formation energy) in 6 of them, by at most 0.8 eV. The larger ones among them had had about 50 to 65 starts on PET-MAD, where later ones have 112."], "first_starts_that_became_something_else_on_PET-MAD": {"CH2CCHNH*": 1}, "formation_energy_eV": {"reaction": "3 CH4(g) + NH3(g) → CH2CNHCH* + 5.5 H2(g)", "rev-vdW-DF2": 3.08, "r²SCAN+rVV10": 3.42, "optB88-vdW": 3.12, "RPBE": 4.62, "range": "1.54 eV, 43% of their mean size (0.34 eV without RPBE)", "signs": "agree"}, "in_rev-vdW-DF2": {"bonded": "C to 1 Rh (×2); C to 2 Rh", "bonds_to_the_slab_Å": {"C1–Rh(s)": [1.91], "C5–Rh(s)": [2.06, 2.06], "C6–Rh(s)": [2.1]}, "own_bonds_Å": {"C1–H2": 1.1, "C1–N3": 1.34, "N3–H4": 1.03, "N3–C5": 1.42, "C5–C6": 1.47, "C6–H7": 1.1, "C6–H8": 1.1}, "bader_charge_e": -0.17, "bader_charges_e": {"C1": 0.41, "H2": 0.06, "N3": -1.13, "H4": 0.39, "C5": 0.16, "C6": -0.11, "H7": 0.03, "H8": 0.02}, "work_function_eV": {"clean": 5.43, "with_it": 4.32}, "d_band_centre_of_the_bonded_atoms_when_clean_eV": -1.77, "largest_move_of_a_slab_atom_Å": 0.19, "wavenumbers_cm-1": "115 178 182 294 380 425 472 547 562 599 634 828 905 966 984 1149 1168 1297 1372 1422 2906 2967 3015 3349", "poses_and_their_eV_above_it_on_the_structures_mesh": [["C to 1 Rh (×2); C to 2 Rh", 0.0], ["C to 2 Rh (×2); N to 1 Rh; C to 1 Rh", 0.02], ["C to 2 Rh; N to 1 Rh; C to 3 Rh; C to 1 Rh", 0.04], ["C to 2 Rh; C to 1 Rh (×2)", 0.23]], "structure_Å": "C1 0.00 0.00 2.07; H2 0.67 0.40 2.85; N3 -1.09 -0.63 2.53; H4 -1.26 -0.72 3.54; C5 -2.02 -1.19 1.62; C6 -3.23 -1.88 2.07; H7 -3.07 -2.84 2.59; H8 -3.98 -1.26 2.59; Rh(s) 0.25 0.12 0.18; Rh(s) -1.16 -2.24 0.07; Rh(s) -2.51 0.09 0.08; Rh(s) -3.89 -2.26 0.11"}, "run_times": ["a search for a fragment's poses with the learned potential PET-MAD (72 atoms): 371 s on 16 vCPUs (AMD EPYC).", "relaxations with a learned potential, and not DFT (72 atoms): 12 s on one shared H100.", "rev-vdW-DF2 relaxation of a slab, 6 runs (64 to 72 atoms): 27 to 222 s each on 16 vCPUs (AMD EPYC, Intel Xeon).", "rev-vdW-DF2 single point on a slab, with a search for lower electronic states, 4 runs (64 to 72 atoms): 21 to 948 s each on 16 vCPUs (AMD EPYC, Intel Xeon).", "r²SCAN+rVV10 single point on a slab, with a search for lower electronic states, 2 runs (64 to 72 atoms): 103 to 146 s each on 16 vCPUs (AMD EPYC).", "optB88-vdW single point on a slab, with a search for lower electronic states, 2 runs (64 to 72 atoms): 43 to 74 s each on 16 vCPUs (AMD EPYC).", "RPBE single point on a slab, with a search for lower electronic states, 2 runs (64 to 72 atoms): 26 to 68 s each on 16 vCPUs (AMD EPYC).", "rev-vdW-DF2 force constants of an adsorbate by finite differences in the DFT code, 2 runs (72 atoms): 313 to 504 s each on 16 vCPUs (AMD EPYC, Intel Xeon)."]}